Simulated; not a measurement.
{"formula": "SrSnTeO6", "space_group": "P-31c", "property": "Bader charges", "method": {"name": "r²SCAN, with Bader's analysis of the density", "program": "our DFT code", "known_error": "In our tests on over 100 crystals, our DFT code's and VASP's mean charges of an element differed by 0.01 e in the median, and by about 0.3 e at most, in perchlorates, where our DFT code's match a calculation with all the electrons."}, "notes": ["A Bader charge is not an oxidation state: in a salt it's usually smaller, and in an alloy it also counts how the atoms share the space.", "Our own script averages the atoms' charges, and gives any maximum of the density on a bond between two like atoms of a non-metal or metalloid to those atoms.", "The values leave out spin–orbit coupling.", "The remaining notes are on the crystal's structure and ground state.", "The gap in r²SCAN is typically 20 to 30% too narrow, by our tests."], "structure": {"cell": {"a": 5.321, "c": 10.72}, "sites": [["Sr", "2b", 0, 0, 0], ["Sn", "2c", "1/3", "2/3", 0.25], ["Te", "2d", "2/3", "1/3", 0.25], ["O", "12i", 0.0188, 0.3851, 0.6473]], "relaxed_in": "r²SCAN", "starting_structure": "a calculated one from the Alexandria database"}, "values": {"mean_charges_e": {"Sr": 1.72, "Sn": 2.57, "Te": 3.41, "O": -1.28}, "mean_basin_volumes_Å3": {"Sr": 17.9, "Sn": 10.1, "Te": 8.6, "O": 15.8}}, "ground_state": {"method": "r²SCAN", "program": "our DFT code", "energy_above_hull_meV_per_atom": 0, "magnetic_order": "none"}, "run_times": {"this_property": ["Our DFT code, r²SCAN single point with Bader charges (18 atoms, 196 k-points): 24 s on 4 vCPUs (AMD EPYC)."]}}